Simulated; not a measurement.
{"formula": "NdCd", "space_group": "Pm-3m", "property": "magnetic ground state among collinear orders", "method": {"name": "r²SCAN", "program": "our DFT code", "known_error": "On metals with no moment on V to Ni or in an f shell in our tests, it told rightly whether a magnet has a net moment or is an antiferromagnet in 4 of 7, gave moments to 7 of 18 that have no magnetic order, and made weak magnets' moments several times too large. Its competing phases and elements may have used one too. Put on one zero, their energies agreed within 0.13 meV per atom in nine of ten, but about one magnetic run in fifty ended in another state."}, "notes": ["The moments are spins alone, and a site's is that within a sphere whose radius is about 0.4 of its atom's shortest bond.", "The polarisation is averaged over about 0.1 eV.", "Nd is calculated as trivalent, with its 4f electrons held in the core, so their moment and levels are left out. Its PAW file is pslibrary's, regenerated with an added f projector that was set by agreement with VASP."], "caution": "Some of these results are doubtful; see the notes after them.", "values": {"magnetic_order_without_4f_moments": "ferromagnetic", "kind_of_order_is_decided_in_this_method": true, "net_moment_without_4f_moments_μB_per_formula_unit": 0.51, "magnetisation_without_4f_moments_T": 0.11, "site_moments_without_4f_moments_μB": {"Nd": 0.23, "Cd": 0.03}, "spin_polarisation_at_fermi_level_percent_without_4f_moments": 35, "list_of_orders": [{"order": "parallel spins", "energy_meV_per_magnetic_atom": 0}, {"order": "no moments", "energy_meV_per_magnetic_atom": 21}]}, "structure": {"cell": {"a": 3.841}, "sites": [["Nd", "1a", 0, 0, 0], ["Cd", "1b", 0.5, 0.5, 0.5]], "relaxed_in": "r²SCAN", "starting_structure": "a calculated one from the Materials Project"}, "ground_state": {"method": "r²SCAN", "program": "our DFT code", "energy_above_hull_meV_per_atom": 0}, "notes_on_the_results": {"notes": ["By their coarse meshes of k-points, the list's energies can be several meV off.", "Its only moments lie outside the 4f shells of Nd. The real crystal's order would be set by the 4f moments, which are left out.", "An estimate puts this formula's other structure higher. It rests on a stored DFT result in VASP's r²SCAN, shifted by a fit to the scale of our DFT code's r²SCAN. Only the shift depends on a structure that a learned potential relaxed.", "DFT often gives a metal weak moments, outside its 4f shells, that the real one lacks, so this one's may not be real.", "This is the lowest state found from six collinear starts. The list's distances and energies, per Nd, are from rougher runs with fewer k-points, on the structure relaxed from parallel spins. With the two compared states relaxed and with the full k-points, the best other state lies 19.0 meV per Nd higher."]}}